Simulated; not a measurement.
{"formula": "YO(OH)", "space_group": "P2_1/m", "property": "surface energy and band edges", "of": {"face": "(1 0 0)", "termination": "H, with 2 O at 0.90 Å beneath it as cut"}, "method": {"name": "r²SCAN on a slab, with HSE06 for the band edges that are marked so", "program": "dft", "known_error": "In our tests on ten faces, ionisation energies were on average 0.4 eV off in HSE06 and 0.8 in r²SCAN, and up to 1.1 and 1.7 too low (MgO), and seven faces' affinities 0.3 and 0.4 eV off on average, and up to 0.9 and 1.2; the surface energy is untested."}, "notes": ["The band edges are the crystal's own, and leave out the face's states in the gap.", "The cut parts a slightly buckled plane of atoms, and a face that ends in the whole plane can have very different values.", "The cut breaks 9.2 Y–O (2.30 Å) bonds per nm², for the two new faces together.", "The slab is bare and stoichiometric. A learned potential (PET-OMat) chose its cut and starting positions, from which r²SCAN relaxed it, with its middle held. A reconstruction may have been missed.", "The remaining notes are on the crystal's structure and ground state.", "The gap in r²SCAN is typically 20 to 30% too narrow, by our tests."], "caution": "Some of these results are doubtful; see the notes after them.", "structure": {"cell": {"a": 4.302, "b": 3.639, "c": 5.965, "beta": 108.96}, "sites": [["Y", "2e", 0.1681, 0.25, 0.3111], ["O", "2e", 0.734, 0.25, 0.4493], ["O", "2e", 0.7497, 0.25, 0.9381], ["H", "2e", 0.5198, 0.25, 0.9219]], "relaxed_in": "r²SCAN", "starting_structure": "a calculated one from the Materials Project", "slab": {"atoms": 40, "thickness_A": 20.3, "surface_cell": {"a": 3.64, "b": 5.97, "gamma": 90.0}}}, "values": {"surface_energy_J_per_m2": 0.71, "ionisation_energy_eV": 5.32, "electron_affinity_eV": 0.54, "ionisation_energy_hse06_eV": 6.01, "electron_affinity_hse06_eV": 0.23, "gap_at_face_eV": 4.43, "empty_surface_states_below_conduction_bottom_eV": 0.35, "tensile_surface_stress_averaged_over_directions_N_per_m": 1.6, "outer_atoms_move_out_from_slab_middle_A": {"H": -0.04}}, "ground_state": {"method": "r²SCAN", "program": "dft", "energy_above_hull_meV_per_atom": 0, "magnetic_order": "none"}, "notes_on_the_results": {"notes": ["The lowest of the face's empty states lies only 0.89 eV under the vacuum level, and so may reach well outside the face.", "The remaining notes are on the crystal's structure and ground state.", "Learned potentials relaxed some other structures of this formula and put them higher, and DFT didn't calculate them, so one may still be lower."]}, "run_times": {"this_property": ["The learned potential PET-OMat, first guess at the structure, which DFT may not use (8 atoms): 6 s on 4 vCPUs (AMD EPYC).", "The learned potential PET-OMat, screening and relaxations of candidate slabs, 3 runs (at most 128 atoms): from 50 s (1 face) to 3.6 min (12 faces) on 16 vCPUs (AMD EPYC), summing to 5.6 min.", "r²SCAN relaxation in a fixed cell, 6 runs (cell with vacuum): from 7 s (24 atoms, 15 k-points, 5 steps) to 16 s (40 atoms, 15 k-points, 6 steps) on 16 vCPUs (AMD EPYC), summing to 63 s.", "r²SCAN single point, 9 runs: from 6 s (8 atoms, 150 k-points) to 20 s (24 atoms, 30 k-points, cell with vacuum) on 4 vCPUs (AMD EPYC), summing to 1.8 min.", "r²SCAN single point, 3 runs (cell with vacuum): from 8 s (32 atoms, 30 k-points) to 9 s (40 atoms, 24 k-points) on 16 vCPUs (AMD EPYC), summing to 26 s.", "r²SCAN single point with band energies, 3 runs (cell with vacuum): from 11 s (32 atoms, 30 k-points, bands at 39 k-points) to 24 s (40 atoms, 24 k-points, bands at 33 k-points) on 16 vCPUs (AMD EPYC), summing to 58 s.", "r²SCAN single point with band energies, 2 runs (8 atoms, bands at 1 k-point): 6 s (75 k-points) and 6 s (80 k-points) on 4 vCPUs (AMD EPYC).", "HSE06 single point with band energies (8 atoms, 75 k-points, bands at 4 k-points): 12 s on 16 vCPUs (AMD EPYC).", "HSE06 single point, 3 runs (24 atoms, cell with vacuum): from 19 s to 25 s (both of those: 12 k-points) on 16 vCPUs (AMD EPYC), summing to 67 s.", "Together these used 2.6 vCPU-hours.", "These runs were for 3 cuts of its faces together."]}}